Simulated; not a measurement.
{"formula": "IrSb3", "space_group": "Im-3", "property": "Seebeck coefficient against doping and temperature", "of": {"carriers": "electrons"}, "method": {"name": "Boltzmann equation at a constant relaxation time, on HSE06's bands with spin–orbit coupling, as our own script fitted them to its levels and r²SCAN's", "program": "The DFT code and BoltzTraP2 26.3.1", "known_error": "In our tests on 16 doped crystals with gaps under 1 eV in r²SCAN, it missed 66 measured coefficients by 20 μV/K in the median, and nine in ten by under 70."}, "notes": ["BoltzTraP2 interpolated the bands from 46 k-points that symmetry leaves distinct, and misses further points near the edges by about 5 meV.", "In an intermetallic compound of a transition metal, HSE06 can make the gap far too wide.", "Each mass is that of one parabolic band with as many electrons and the same conductivity or Seebeck coefficient. Those are of the electrons alone, and count the undoped crystal's own among them.", "While one sign of carrier conducts, the coefficient depends on how the relaxation time changes with energy, and not on its length. The second set of values has scattering in proportion to the density of states, which in doped crystals missed measurements by more, nearly always falling short, and sometimes had the wrong sign.", "Doping only moves the Fermi level in the static crystal's bands, which is crude at 10²¹ per cm³. Phonon drag and polarons are left out, and whether the crystal can be so doped or so heated isn't calculated."], "caution": "Some of these results are doubtful; see the notes after them.", "structure": {"cell": {"a": 9.327}, "sites": [["Ir", "8c", 0.25, 0.25, 0.25], ["Sb", "24g", 0, 0.1534, 0.3397]], "relaxed_in": "r²SCAN", "starting_structure": "a measured one from the Crystallography Open Database"}, "values": {"net_doping_per_cm3": [1e+18, 1e+19, 1e+20, 1e+21], "seebeck_coefficient_microvolt_per_K": {"300 K": [-352, -175, -106, -83], "600 K": [-562, -372, -225, -122], "900 K": [-273, -485, -308, -158]}, "seebeck_coefficient_with_scattering_by_density_of_states_microvolt_per_K": {"300 K": [-280, -101, 21, 9], "600 K": [-419, -232, -61, 22], "900 K": [350, -259, -139, -8]}, "conductivity_over_relaxation_time_1e18_per_ohm_m_s": {"300 K": [0.12, 1.1, 5.3, 24], "600 K": [0.049, 0.47, 3.6, 22], "900 K": [0.046, 0.29, 2.6, 20]}, "undoped_seebeck_coefficient_microvolt_per_K": {"600 K": 388, "900 K": 298}, "undoped_seebeck_coefficient_with_scattering_by_density_of_states_microvolt_per_K": {"600 K": 574, "900 K": 372}, "undoped_conductivity_over_relaxation_time_1e18_per_ohm_m_s": {"600 K": 0.0029, "900 K": 0.064}, "undoped_carriers_of_each_sign_per_cm3": {"600 K": 1e+16, "900 K": 2.9e+17}, "fermi_level_above_the_conduction_band_bottom_eV": {"300 K": [-0.04, 0.03, 0.13, 0.24], "600 K": [-0.19, -0.07, 0.06, 0.22], "900 K": [-0.38, -0.21, -0.02, 0.19]}, "conductivity_mass_in_electron_masses": {"300 K": [0.24, 0.27, 0.53, 1.2], "600 K": [0.57, 0.6, 0.78, 1.3], "900 K": [0.97, 0.98, 1.1, 1.4]}, "seebeck_mass_in_electron_masses": {"300 K": [0.33, 0.36, 0.84, 2.9], "600 K": [0.86, 0.9, 1.3, 2.3], "900 K": [1.5, 1.5, 1.7, 2.2]}, "highest_power_factor_over_relaxation_time_1e10_W_per_m_K2_s": {"300 K": 18, "600 K": 33, "900 K": 49}, "doping_at_that_power_factor_per_cm3": {"300 K": 7e+20, "600 K": 8e+20, "900 K": 1e+21}, "seebeck_coefficient_at_that_power_factor_microvolt_per_K": {"300 K": -98, "600 K": -137, "900 K": -158}, "with_a_coefficient_of_at_least_100_microvolt_per_K": {"highest_power_factor_over_relaxation_time_1e10_W_per_m_K2_s": {"300 K": 18}, "doping_at_that_power_factor_per_cm3": {"300 K": 7e+20}, "seebeck_coefficient_at_that_power_factor_microvolt_per_K": {"300 K": -101}}, "gap_of_these_bands_eV": 0.7}, "ground_state": {"method": "r²SCAN", "program": "dft", "energy_above_hull_meV_per_atom": 0, "magnetic_order": "none"}, "notes_on_the_results": {"notes": ["The bands are r²SCAN's, corrected by a fit to HSE06's own levels at 33 k-points. Near the edges the fit misses a point that is left out of it by about 6 meV, on average.", "The bands have a gap of 0.70 eV, against a gap of 0.37 eV in r²SCAN with spin–orbit coupling. HSE06 was made self-consistent on a thin k-mesh, which can widen a narrow gap by about 0.05 eV.", "Within 0.3 eV of their bottom, the conduction bands have minima at Γ (one valley, shared by 2 bands), at Γ (one valley, 0.15 eV higher) and at P (2 valleys, 0.19 eV higher). Valleys with a barrier of under 15 meV between them count as one.", "The undoped crystal's own electrons and holes change the coefficient by 10 μV/K or more up to 10¹⁸ per cm³ at 900 K, and the second set's often at heavier doping and lower temperature too. Those values hang on the gap, and on giving electrons and holes the same relaxation time.", "The undoped values hang on the gap, and the coefficient above all on the assumption that electrons and holes have the same relaxation time. At 600 K they hold only for a perfect crystal, since a real one's defects can outnumber so few carriers. At 300 K the gap is too wide for the sums to give them.", "The highest power factor is sought among the dopings of 10¹⁷ to 10²¹ per cm³ that give the coefficient the carriers' own sign, and leave the Fermi level within 0.5 eV of the gap. At 900 K it is still rising at one of those limits. At 300 K its coefficient is under 100 μV/K in size, so the carriers' own conduction of heat would leave a poor thermoelectric.", "The remaining notes are on the crystal's structure and ground state.", "In r²SCAN, a gap as narrow as this crystal's is often half the real one, or less."]}, "run_times": {"this_property": ["r²SCAN+SOC single point with band energies, 6 runs (16 atoms, 4×4×4 k-mesh): from 10 s (bands at 3 k-points) to 50 s (bands at 50 k-points) on 16 vCPUs (AMD EPYC), summing to 2.7 min.", "Gaussian-process model of a hybrid's correction to the bands, 3 runs: 1 to 2 s each on 4 vCPUs (AMD EPYC), summing to 4 s.", "HSE06+SOC single point with band energies, 4 runs (16 atoms, 2×2×2 k-mesh, light settings): from 69 s (bands at 6 k-points) to 92 s (bands at 9 k-points) on 32 vCPUs (AMD EPYC), summing to 5.4 min.", "BoltzTraP2, band interpolation and Boltzmann transport (16 atoms, 11 bands, 46 irreducible k-points): 6 s on 4 vCPUs (AMD EPYC).", "BoltzTraP2, band interpolation and search for valleys (16 atoms, 11 bands, 46 irreducible k-points): 4 s on 4 vCPUs (AMD EPYC).", "Together these used 3.6 vCPU-hours."]}}